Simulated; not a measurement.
{"formula": "Ba2AgAu6Ga", "space_group": "R-3m", "property": "Mössbauer parameters", "of": {"nucleus": "197Au"}, "method": {"name": "r²SCAN", "program": "dft", "known_error": "Those of linear gold(I) were 11 to 38% too small, and those of square-planar gold(III) up to 1.9 mm/s off, most of all where the measured one is near zero."}, "notes": ["Spin–orbit coupling is left out, which can move the gradients at and beside Au. In our tests it moved some heavy elements' by next to nothing, and Bi's in Bi₂Se₃ by over half.", "The line was fitted to shifts from −1.47 to +2.45 mm/s, so one outside that range may be further off."], "structure": {"cell": {"a": 6.843, "c": 18.753}, "sites": [["Ba", "6c", 0, 0, 0.2791], ["Ag", "3a", 0, 0, 0], ["Au", "18h", 0.1391, 0.8609, 0.1145], ["Ga", "3b", 0, 0, 0.5]], "relaxed_in": "r²SCAN", "starting_structure": "a calculated one from the Alexandria database"}, "values": {"sites": {"Au": {"isomer_shift_mm_per_s": null, "quadrupole_splitting_mm_per_s": -2.76, "Vzz_1e21_V_per_m2": -25.7, "asymmetry": 0.3, "Vzz_axis": "towards a neighbouring Ga"}}}, "ground_state": {"method": "r²SCAN", "program": "dft", "energy_above_hull_meV_per_atom": 74, "magnetic_order": "none"}, "notes_on_the_results": {"notes": ["The parameters are for atoms at rest. Velocities are for the γ ray of 77.3 keV. The splitting has the sign of eQVzz, for the ground level's tabulated quadrupole moment Q of +547 mb (Stone, IAEA, INDC(NDS)-0833, 2021).", "At Au the isomer shift comes out as +3.89 mm/s.", "By Löwdin's projections in the DFT code, Au's d orbitals hold 9.73 electrons, and dxy + dx²−y² − (dxz + dyz)/2 − dz² is +0.07, with z along the axis of Vzz. These counts move charge from anions to cations, so they compare only between sites with like neighbours, and to about 0.03 electron. A positive imbalance makes Vzz more positive, but uneven p orbitals, which aren't counted, often outweigh it.", "The isomer shift is against a source in Pt, from the density at the nucleus by a straight line that is fitted to the measured shifts of 12 sites. It misses those by nearly a fifth of their range, so the shift isn't given as a value.", "The remaining notes are on the crystal's structure and ground state.", "The crystal's relaxation began in space group C2/m with 10 atoms in the primitive cell, and ended within 0.03 Å of the higher symmetry of space group R-3m."]}, "run_times": {"this_property": ["r²SCAN single point with electric field gradients (10 atoms, 1,584 k-points): 1.8 min on 16 vCPUs (Intel Xeon).", "r²SCAN single point with electric field gradients on a coarser k-mesh as a check (10 atoms, 756 k-points): 4.2 min on 4 vCPUs (Intel Xeon).", "r²SCAN single point (10 atoms, 336 k-points): 18 s on 16 vCPUs (AMD EPYC).", "Together these used 51 vCPU-minutes."]}}